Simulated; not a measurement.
{"formula": "TiPt3", "space_group": "Pm-3m", "property": "dilute substitutional solute", "of": {"solute": "Hf"}, "method": {"name": "r²SCAN supercell, relaxed in a fixed cell and corrected for its strain", "program": "dft", "known_error": "In pure non-magnetic metals, plain r²SCAN missed 22 measured heats of solution by 0.13 eV on average and up to 0.5, 32 changes of volume by 0.6 Å³ and up to 3.8, with transition metals' the worst, and 18 bindings with a vacancy by 0.07 eV and up to 0.2, and all three heats at saturation were 0.3 to 0.7 eV too high; no compound was checked."}, "notes": ["One atom of Hf took the place of one of Ti or Pt in a supercell of 48 atoms that repeats every 9.6 Å, and the atoms were relaxed in the fixed cell. Each of two unlike sites was calculated.", "The values leave out spin–orbit coupling."], "values": {"replaces": "Ti", "heat_of_solution_from_its_element_eV": -4.0, "chemical_potential_of_the_replaced_atom_for_that_heat_from_its_element_eV": -3.2, "heat_of_solution_at_saturation_eV": 0.13, "change_of_volume_Å3_per_solute_atom": 4.3, "strongest_binding_with_a_neighbouring_vacancy_that_is_not_rare_at_that_chemical_potential_eV": -0.02, "that_vacancy_is_of": "Ti"}, "structure": {"cell": {"a": 3.921}, "sites": [["Ti", "1a", 0, 0, 0], ["Pt", "3c", 0, 0.5, 0.5]], "relaxed_in": "r²SCAN", "starting_structure": "a measured one from the Crystallography Open Database"}, "ground_state": {"method": "r²SCAN", "program": "dft", "energy_above_hull_meV_per_atom": 0, "magnetic_order": "none"}, "notes_on_the_results": {"notes": ["Its heat of solution on Ti is −4.00 eV, counted from hcp Hf (space group P6_3/mmc), so dissolving it gives off heat. That is for the growth of the host that favours the solute most, with a chemical potential, counted from the element at 0 K, of −3.20 eV for Ti, in equilibrium with solid TiPt₅ from Alexandria. The heat would be −0.53 eV on Pt, in the growth that favours each. So those differences needn't be site preferences. The Hf prefers the site of Ti to that of Pt by 4.02 eV where the host is grown poorest in Ti, and the site of Ti to that of Pt by 1.82 eV where it is poorest in Pt. At saturation the heat on Ti is 0.13 eV, with chemical potentials, counted from the elements at 0 K, of −2.48 eV for Hf and −1.55 eV for Ti, in equilibrium with solid HfPt₃ from the Materials Project. The higher the heat at saturation, the less dissolves.", "With the Hf on Ti, relaxing moves the nearest atoms: 12 Pt by 0.03 Å outwards. The Hf stays on the site, and as nearest neighbours has 12 Pt at 2.80 Å. By the cell's stress and the host's bulk modulus, each atom of Hf would swell the crystal by 4.3 Å³, or 28% of a mean atom's volume. For the fixed cell's strain, 0.01 eV has been taken off its energy there. This state has no moments, and no run started with one on the solute.", "On Pt the Hf would change the volume by +6.1 Å³, has a moment of 0.16 μB, and has 8 Pt at 2.76 Å and 4 Ti at 2.90 Å.", "Its binding energy with a vacancy of Ti at 3.92 Å is −0.02 eV, which is too little to tell from none. There the Hf, which is on Ti, moves 0.02 Å towards the empty site. With other neighbours it is 0.03 eV for Pt at 2.77 Å. Each is counted from the solute and the vacancy in cells of their own, with every cell corrected for its strain. A lone vacancy takes −0.57 eV on Ti and 1.74 eV on Pt, in the growth for which the heat of solution is given. A kind that takes over 0.3 eV more than the cheapest is rare, and its binding doesn't count.", "No site between the atoms was calculated. Each cell was relaxed again after the Hf, or a lone vacancy's neighbour, had been pushed 0.3 Å off its place, so that no symmetry could hold it. That gained no more than 0.02 eV. A lower form may still have been missed. Zero-point motion and the entropy of vibrations are left out."]}, "run_times": {"this_property": ["Choice of a supercell: 4 s on 16 vCPUs (AMD EPYC).", "r²SCAN single point (4 atoms, 2,592 k-points): 34 s on 4 vCPUs (Intel Xeon Platinum 8259CL).", "r²SCAN single point, 2 runs (4 atoms, 2,592 k-points): 26 to 60 s each on 4 vCPUs (Intel Xeon).", "r²SCAN single point, 12 runs: from 36 s (47 atoms, 3×3×3 k-mesh, spin-polarised) to 8.7 min (48 atoms, 6×6×6 k-mesh, spin-polarised) on 16 vCPUs (AMD EPYC), summing to 30 min.", "r²SCAN relaxation in a fixed cell, 19 runs (3×3×3 k-mesh): from 22 s (48 atoms, 4 steps) to 4.0 min (48 atoms, spin-polarised, 6 steps) on 16 vCPUs (AMD EPYC), summing to 21 min.", "Together these used 14 vCPU-hours.", "Its runs, timed or not, include those on the perfect crystal, but not any shared ones behind its elements' energies and its competing phases."]}}